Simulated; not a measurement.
{"series": "Guests put into the same voids of amorphous Hf₄₁Si₁₁N₄₈, in which only the guest changes", "guest": "Hf", "host": "amorphous Hf₄₁Si₁₁N₄₈", "what": "One extra Hf atom, put in turn into each cell's roomiest void and the roomiest that lies 4.5 Å or more from that, and the lowest way that was found out of the place in which it comes to rest. That can be the site of a host atom, which it has pushed away. These are single hops, often uphill or with neighbours moving too, and not a path across the film.", "method": "Plane-wave PAW DFT in our DFT code, in neutral cells at the host's own lattice, with a Gaussian smearing of 0.1 eV and no vibrational terms. r²SCAN relaxed the atoms to about 0.025 eV/Å, and ran climbing-image elastic bands to 0.06, at the one k-point (¼, ¼, ¼) and without the program's default test that a top has only one unstable direction. Its energies are single points with a search for lower electronic states, on a shifted 2×2×2 mesh, with a smooth cutoff centred on 510 eV, and are extrapolated to no smearing. PBEsol and RPBE have the same structures, scaled to the host's volume in that functional, with no relaxation or search of their own, so a very low barrier can come out negative. They start from r²SCAN's state, or for a foreign guest from V to Ni afresh, with a moment on it.", "search": "The learned potential PET-MAD-S 1.6 let the guest fall, up to six times, to any lower state that it found within 2 Å or behind a barrier under 0.3 eV. It then pulled it in up to 16 directions until it rested in a well 2 Å or more away, and relaxed up to six of those paths. r²SCAN ran up to four of the lowest. From r²SCAN's start, another learned potential then made bands to up to 32 points around the guest, and r²SCAN ran up to three of the lowest. Where r²SCAN met a lower start, both searches proposed again from there, for up to six rounds in all. r²SCAN's lowest band from the last start that moves the guest 1.8 Å or more is given, with any that ends in a well preferred. In 2 of the voids a like guest's result pointed to a much lower path or site, so its path, or its whole structure with this guest in its place, was tried too, with more rounds from any lower start. ", "definitions": "The solution energy is the cell's with the guest, less the host's and that of an atom of the guest's element. Where the host relaxed to a lower state once the guest was taken out, that state is the reference (host_settled_by_eV). The barrier is the path's top over its start, and the top over the element is the sum of those two. Any settling of the glass along the path counts in its top and end. An element's reference is its crystal, relaxed in each functional: hexagonal close-packed Hf. A rate is (kT/h) exp(−barrier/kT), with that prefactor assumed, for a guest that is already at the start. It ignores the hop back, and so is no rate of diffusion. Neighbours lie within 0.45 Å of the sum of the two covalent radii. Charges and volumes are Bader's, and are null where the program warned of unstable basins at or beside the guest, and for Be, whose charges proved erratic. Moments are Hirshfeld's, and in a host that is otherwise no magnet a small one on the cell alone may be an artefact. atoms_near lists those within 3.6 Å of the guest, by their x, y and z from it in Å. band is at the one k-point, and gives each image's distance of the guest from its start in Å, and its energy in eV. Of the other bands, an unfinished one was usually stopped as too high, so its top is no saddle, and one to no well ends under 0.05 eV below its top. band's_warnings are the program's own codes. estimated_change_at_a_relaxed_volume_eV comes from the pressures and the bulk modulus, and isn't included in any value.", "lab_check": "This missed its check. It rests on three loose measurements of Cu's activation energy, with a mark of 25% on average. The last probably includes the energy of solution, and our mean top over the element is 58% under it. We found no value that we could use for amorphous Ta–N, Ta–Si–N, Ti–Si–N, W–N or a carbide. In 32 scored cases in metallic glasses the same barrier was on average 53% off, and too low in all. So these single hops' barriers and rates shouldn't be taken for those of long-range diffusion. No solution energy was checked.", "known_errors": "Sites differ, so in nitrides and carbides a case's mean solution energy has a standard error of about 0.24 eV (34% of its typical size), and its mean barrier one of 0.23 eV (18%). In other hosts those are 0.16 eV (26%) and 0.18 eV (16%). A missed path leaves a barrier too high, and a missed site leaves a solution energy too high and usually its barrier too low. A settling of the glass that no run exposed counts as binding, and leaves a solution energy too low. The later rounds of the search lowered the first round's top by over 0.1 eV in 161 of 791 voids. In 5% of hops the motion across the top is chiefly the host's, so the barrier of the guest's own step may differ. In 15 cases, a search twice as hard from another seed moved 90 solution energies by a mean of 0.24 eV (31% of their mean size): 22 down and 14 up by over 0.1 eV, and at worst by 2.0. It moved 88 barriers by a mean of 0.29 eV (22% of their mean size): 22 down and 24 up by over 0.1 eV, and at worst by 2.5. It moved those 15 cases' mean barriers by a mean of 0.16 eV (12% of their mean size). Going from the one k-point to the mesh moved 1309 barriers of voids and vacancies by a mean of 0.05 eV (5% of their mean size), and a 3×3×3 mesh then moved 16 voids' barriers by a mean of 0.02 eV (1% of their mean size). VASP's r²SCAN, on the same structures, differed from 23 barriers by a mean of 0.005 eV (0.5% of their mean size). The test of a top's order left 13 voids' barriers unchanged, 12 of them in metallic glasses. Three more, in trial cells of nitrides, gave no comparison, as the repeat found a lower start. No larger cell was tried.", "the_host": {"cells": "3 periodic cells with no surface, chosen from four or five for a low energy and no strong Bragg peak, though so small a cell can be partly ordered or demixed. Learned potentials quenched them from the melt (NEP89, under 1 GPa, at about 600 K/ps; PET-MAD-S 1.6 at about 300 K/ps), with springs to keep hot anions from pairing. The learned PET-MAD-S 1.6 annealed each briefly and kept whichever of 430 or more local disturbances, swaps of unlike atoms among them, lowered it, and r²SCAN relaxed it to about zero stress. Such a glass can still settle further, and a deposited film can be more porous, less pure or crystalline.", "atoms_in_a_cell": {"Hf": 46, "N": 54, "Si": 12}, "in_r²SCAN_without_spin": {"density_g_cm3": 9.89, "one_cell's_rough_bulk_modulus_GPa": 170, "states_at_the_Fermi_level_per_eV_and_atom": 0.15, "mean_Bader_charges_e": {"Hf": 2.19, "N": -1.85, "Si": -0.09}}}, "over_the_voids": {"solution_energy_eV": {"count": 6, "mean": {"r²SCAN": 0.07, "PBEsol": -0.43, "RPBE": 0.21}, "r²SCAN's_range": [-0.72, 1.03], "r²SCAN's_standard_error": 0.25, "methods'_agreement_beyond_0.05_eV": {"on_each_member's_sign": {"agree": 4, "disagree": 2}, "on_each_pair's_order": {"agree": 13, "disagree": 2}}}, "barrier_eV": {"count": 6, "mean": {"r²SCAN": 1.4, "PBEsol": 1.33, "RPBE": 1.27}, "r²SCAN's_range": [0.75, 2.64], "r²SCAN's_standard_error": 0.3, "methods'_agreement_beyond_0.05_eV": {"on_each_member's_sign": {"agree": 6, "disagree": 0}, "on_each_pair's_order": {"agree": 15, "disagree": 0}}}, "top_over_the_element_eV": {"count": 6, "mean": {"r²SCAN": 1.47, "PBEsol": 0.9, "RPBE": 1.48}, "r²SCAN's_range": [0.76, 1.96], "r²SCAN's_standard_error": 0.18, "methods'_agreement_beyond_0.05_eV": {"on_each_member's_sign": {"agree": 6, "disagree": 0}, "on_each_pair's_order": {"agree": 13, "disagree": 1, "too_close_to_tell": 1}}}}, "voids": [{"cell": 1, "took_the_site_of_a_host_atom": "Hf", "solution_energy_eV": {"r²SCAN": 0.01, "PBEsol": -0.4, "RPBE": 0.25}, "barrier_eV": {"r²SCAN": 0.75, "PBEsol": 0.57, "RPBE": 0.55}, "top_over_the_element_eV": {"r²SCAN": 0.76, "PBEsol": 0.17, "RPBE": 0.8}, "end_over_start_eV": {"r²SCAN": 0.19, "PBEsol": 0.11, "RPBE": 0.07}, "log10_of_the_hop's_rate_per_s": {"100 °C": {"r²SCAN": 2.7, "PBEsol": 5.2, "RPBE": 5.4, "spread": 2.7}, "400 °C": {"r²SCAN": 7.5, "PBEsol": 8.9, "RPBE": 9.0, "spread": 1.5}}, "in_r²SCAN": {"start's_distance_from_the_void_Å": 3.3, "at_the_start": {"neighbours": {"Hf": {"count": 6, "shortest_Å": 2.76, "mean_Å": 3.29}, "N": {"count": 5, "shortest_Å": 2.11, "mean_Å": 2.25}, "Si": {"count": 4, "shortest_Å": 2.84, "mean_Å": 3.02}}, "charge_e": 2.16, "volume_Å³": 11.9, "moment_μB": 0.0, "atoms_near": "N -0.30 -1.60 -1.34; N -0.57 0.66 2.06; N 1.64 1.30 0.78; N -1.19 1.81 -0.61; N 1.37 0.51 -1.95; Hf -0.30 2.49 1.14; Si 0.99 -1.11 -2.42; Si 1.65 -1.86 1.43; Si -2.05 -1.49 -1.73; Hf 1.43 0.44 2.80; Hf -0.54 -3.25 0.07; Si -1.62 -1.96 2.12; Hf 3.21 0.78 -0.64; Hf -0.27 2.51 -2.43"}, "host_atoms_displaced_over_1_Å_at_the_start": {"Hf": 1, "Si": 1}, "rise_in_the_cell's_pressure_on_insertion_GPa": 1.05, "estimated_change_at_a_relaxed_volume_eV": {"solution_energy": -0.03, "barrier": 0.03}, "at_the_top": {"neighbours": {"Hf": {"count": 6, "shortest_Å": 2.71, "mean_Å": 3.28}, "N": {"count": 3, "shortest_Å": 2.2, "mean_Å": 2.35}, "Si": {"count": 4, "shortest_Å": 2.65, "mean_Å": 2.93}}, "charge_e": 1.6, "volume_Å³": 14.4, "moment_μB": 0.0, "atoms_near": "N 0.75 2.07 -0.08; N -1.17 -0.16 -2.04; N -1.57 1.62 1.08; Si -0.75 -1.35 2.15; Hf 0.39 1.74 2.04; Si 1.28 -1.79 -1.60; Hf -1.57 -2.29 -1.36; Si -2.75 -1.29 0.89; Si 2.16 -0.15 2.37; Hf -1.24 3.11 -0.28; Si -0.06 0.20 -3.39; Hf 2.07 2.05 -1.75; N 3.25 0.61 -0.97; Hf 1.25 -3.03 1.23; N 0.32 -3.29 -1.18; N 1.10 -1.10 -3.19; Si -2.91 0.04 -2.09"}, "moving_most_across_the_top": "the guest", "at_the_end": {"neighbours": {"Hf": {"count": 6, "shortest_Å": 2.91, "mean_Å": 3.24}, "N": {"count": 3, "shortest_Å": 2.13, "mean_Å": 2.3}, "Si": {"count": 4, "shortest_Å": 2.57, "mean_Å": 2.84}}, "charge_e": 1.61, "volume_Å³": 13.6, "moment_μB": 0.0}, "jump_Å": 2.22, "neighbours_left_behind": 7, "other_atoms_that_moved_over_1_Å": ["Si 1.9", "Si 1.3"], "band": [[0.0, 0.0], [0.0, 0.06], [0.2, 0.35], [0.8, 0.45], [1.0, 0.46], [1.1, 0.36], [1.2, 0.26], [1.4, 0.63], [1.9, 0.82], [2.1, 0.5], [2.2, 0.22]], "other_bands'_tops_eV": ["0.82", "1.53", "1.90 (unfinished)", "2.16 (unfinished)"], "moved_with_spin": false, "rise_in_the_cell's_pressure_from_start_to_top_GPa": -0.72}}, {"cell": 1, "solution_energy_eV": {"r²SCAN": -0.72, "PBEsol": -1.08, "RPBE": -0.64}, "barrier_eV": {"r²SCAN": 2.64, "PBEsol": 2.44, "RPBE": 2.66}, "top_over_the_element_eV": {"r²SCAN": 1.92, "PBEsol": 1.36, "RPBE": 2.01}, "end_over_start_eV": {"r²SCAN": 1.72, "PBEsol": 1.87, "RPBE": 1.66}, "log10_of_the_hop's_rate_per_s": {"100 °C": {"r²SCAN": -22.7, "PBEsol": -20.1, "RPBE": -23.0, "spread": 2.9}, "400 °C": {"r²SCAN": -6.6, "PBEsol": -5.1, "RPBE": -6.7, "spread": 1.6}}, "in_r²SCAN": {"start's_distance_from_the_void_Å": 0.3, "at_the_start": {"neighbours": {"Hf": {"count": 8, "shortest_Å": 3.01, "mean_Å": 3.19}, "N": {"count": 5, "shortest_Å": 2.11, "mean_Å": 2.24}, "Si": {"count": 1, "shortest_Å": 2.69, "mean_Å": 2.69}}, "charge_e": 2.08, "volume_Å³": 11.6, "moment_μB": 0.0, "atoms_near": "N 1.52 -0.35 1.43; N -1.64 -0.72 1.29; N 0.02 -2.09 -0.78; N -0.93 2.08 0.23; N -1.60 0.24 -1.70; Si 1.76 1.44 -1.42; Hf -2.84 0.95 0.25; Hf -0.72 2.15 -2.04; Hf -0.01 -0.44 3.03; Hf 2.17 -2.18 -0.35; Hf -1.79 -1.80 -1.83; Hf 0.99 3.12 0.58; Hf 3.25 0.74 0.69; Hf -0.74 -3.26 0.94"}, "host_atoms_displaced_over_1_Å_at_the_start": {"Hf": 1, "N": 1}, "rise_in_the_cell's_pressure_on_insertion_GPa": 1.33, "estimated_change_at_a_relaxed_volume_eV": {"solution_energy": -0.05, "barrier": 0.01}, "at_the_top": {"neighbours": {"Hf": {"count": 8, "shortest_Å": 2.68, "mean_Å": 3.33}, "N": {"count": 3, "shortest_Å": 2.05, "mean_Å": 2.24}, "Si": {"count": 2, "shortest_Å": 2.66, "mean_Å": 2.67}}, "charge_e": 1.38, "volume_Å³": 14.8, "moment_μB": 0.0, "cell's_moment_μB": 0.4, "atoms_near": "N -1.50 0.87 -1.09; N 1.51 -0.83 1.27; N -0.65 0.19 2.42; Si 0.01 1.83 1.94; Hf -0.76 -1.98 1.64; Si 1.46 -0.34 -2.23; Hf 0.85 2.33 -1.10; Hf 3.07 -0.45 -0.16; N 2.57 1.81 -0.21; N -2.24 -2.27 -0.08; Hf -3.20 -0.39 -1.12; Hf -0.78 0.45 -3.32"}, "moving_most_across_the_top": "the guest", "at_the_end": {"neighbours": {"Hf": {"count": 7, "shortest_Å": 2.94, "mean_Å": 3.26}, "N": {"count": 4, "shortest_Å": 2.04, "mean_Å": 2.17}, "Si": {"count": 2, "shortest_Å": 2.7, "mean_Å": 2.75}}, "charge_e": 1.88, "volume_Å³": 12.4, "moment_μB": 0.0}, "jump_Å": 2.18, "neighbours_left_behind": 6, "other_atoms_that_moved_over_1_Å": ["Hf 1.5"], "band": [[0.0, 0.0], [0.1, 0.09], [0.2, 0.1], [0.4, 0.72], [1.1, 2.34], [2.0, 2.62], [2.2, 2.0], [2.2, 1.56], [2.2, 1.47], [2.2, 1.57], [2.2, 1.68]], "band's_warnings": ["neb_end_point"], "other_bands'_tops_eV": ["2.89", "2.89 (unfinished)", "3.03 (unfinished)", "3.12 (unfinished)"], "moved_with_spin": false, "rise_in_the_cell's_pressure_from_start_to_top_GPa": -0.16}}, {"cell": 2, "solution_energy_eV": {"r²SCAN": -0.27, "PBEsol": -0.57, "RPBE": -0.06}, "barrier_eV": {"PBEsol": 1.61, "RPBE": 1.66}, "top_over_the_element_eV": {"PBEsol": 1.04, "RPBE": 1.6}, "end_over_start_eV": {"PBEsol": 0.63, "RPBE": 0.93}, "log10_of_the_hop's_rate_per_s": {"100 °C": {"r²SCAN": -11.4, "PBEsol": -8.9, "RPBE": -9.5, "spread": 2.5}, "400 °C": {"r²SCAN": -0.3, "PBEsol": 1.1, "RPBE": 0.7, "spread": 1.4}}, "in_r²SCAN": {"start's_distance_from_the_void_Å": 0.3, "at_the_start": {"neighbours": {"Hf": {"count": 9, "shortest_Å": 3.04, "mean_Å": 3.23}, "N": {"count": 6, "shortest_Å": 2.05, "mean_Å": 2.25}}, "charge_e": 2.31, "volume_Å³": 10.9, "moment_μB": 0.0, "atoms_near": "N -1.07 1.51 0.88; N 1.64 1.26 -0.22; N -0.23 0.26 -2.14; N 1.02 -0.66 1.85; N 0.63 -2.11 -0.62; N -2.48 -0.96 -0.18; Hf 2.78 0.27 1.20; Hf 0.56 -1.57 -2.60; Hf 0.44 2.94 0.90; Hf -2.93 0.72 0.95; Hf 1.47 -2.62 1.08; N -0.58 -2.74 1.62; Hf -1.27 -3.03 -0.48; Hf -2.39 -0.24 -2.29; Hf -0.78 -1.09 3.13; Hf -0.13 2.27 -2.62; N -1.38 -2.16 -2.44"}, "host_atoms_displaced_over_1_Å_at_the_start": {"N": 2, "Si": 2}, "rise_in_the_cell's_pressure_on_insertion_GPa": 0.6, "estimated_change_at_a_relaxed_volume_eV": {"solution_energy": -0.01, "barrier": 0.01}, "at_the_top": {"neighbours": {"Hf": {"count": 10, "shortest_Å": 2.93, "mean_Å": 3.39}, "N": {"count": 5, "shortest_Å": 2.03, "mean_Å": 2.19}}, "charge_e": 2.3, "volume_Å³": 11.5, "moment_μB": 0.0, "cell's_moment_μB": 0.8, "atoms_near": "N 0.99 1.44 1.04; N -1.15 0.43 -1.62; N -0.30 -1.85 0.79; N 1.60 -0.95 -1.14; N -1.83 1.49 1.18; Hf -0.08 -2.68 -1.19; Hf -0.99 2.55 -1.46; N -2.10 -2.13 -1.05; N 1.12 2.34 -1.92; Hf 1.82 0.50 2.66; Hf -3.16 -0.14 -1.01; N 2.39 -1.39 1.90; Hf 2.17 0.39 -2.64; Hf 1.87 2.92 -0.07; Hf 0.52 -2.38 2.57; Hf -0.48 2.91 2.01"}, "moving_most_across_the_top": "N, 2.6 Å from the guest", "at_the_end": {"neighbours": {"Hf": {"count": 9, "shortest_Å": 2.87, "mean_Å": 3.31}, "N": {"count": 5, "shortest_Å": 2.05, "mean_Å": 2.13}}, "charge_e": 2.23, "volume_Å³": 11.7, "moment_μB": 0.0}, "jump_Å": 2.0, "neighbours_left_behind": 6, "other_atoms_that_moved_over_1_Å": ["N 2.0", "Hf 1.2"], "band": [[0.0, 0.0], [0.1, 0.11], [0.4, 0.65], [0.8, 1.14], [1.2, 1.63], [1.6, 1.81], [1.9, 1.63], [1.9, 1.37], [1.9, 1.19], [2.0, 1.05]], "other_bands'_tops_eV": ["1.81", "1.81", "2.15 (unfinished)", "3.79 (unfinished)"], "moved_with_spin": false, "rise_in_the_cell's_pressure_from_start_to_top_GPa": -0.66}}, {"cell": 2, "solution_energy_eV": {"r²SCAN": 1.03, "PBEsol": 0.48, "RPBE": 0.98}, "barrier_eV": {"r²SCAN": 0.93, "PBEsol": 1.02, "RPBE": 0.81}, "top_over_the_element_eV": {"r²SCAN": 1.96, "PBEsol": 1.5}, "end_over_start_eV": {"r²SCAN": 0.25, "PBEsol": 0.42, "RPBE": 0.06}, "log10_of_the_hop's_rate_per_s": {"100 °C": {"r²SCAN": 0.3, "PBEsol": -0.9, "RPBE": 1.9, "spread": 2.8}, "400 °C": {"r²SCAN": 6.2, "PBEsol": 5.5, "RPBE": 7.0, "spread": 1.5}}, "in_r²SCAN": {"start's_distance_from_the_void_Å": 1.5, "at_the_start": {"neighbours": {"Hf": {"count": 7, "shortest_Å": 2.92, "mean_Å": 3.23}, "N": {"count": 6, "shortest_Å": 2.13, "mean_Å": 2.29}, "Si": {"count": 2, "shortest_Å": 2.59, "mean_Å": 2.77}}, "charge_e": 2.01, "volume_Å³": 11.8, "moment_μB": 0.0, "cell's_moment_μB": 0.4}, "host_atoms_displaced_over_1_Å_at_the_start": {}, "rise_in_the_cell's_pressure_on_insertion_GPa": 1.83, "estimated_change_at_a_relaxed_volume_eV": {"solution_energy": -0.1, "barrier": -0.08}, "at_the_top": {"neighbours": {"Hf": {"count": 8, "shortest_Å": 2.89, "mean_Å": 3.36}, "N": {"count": 4, "shortest_Å": 2.03, "mean_Å": 2.09}, "Si": {"count": 1, "shortest_Å": 2.7, "mean_Å": 2.7}}, "charge_e": 2.08, "volume_Å³": 12.5, "moment_μB": 0.0, "cell's_moment_μB": 0.4, "atoms_near": "N 1.34 -0.85 -1.26; N 0.86 1.71 -0.86; N -1.92 -0.02 -0.88; N 0.59 -0.86 1.84; Si 0.74 0.95 -2.42; Hf 2.26 -1.69 0.63; Hf -2.38 1.91 0.17; Hf 2.93 0.91 -0.65; N -2.60 0.58 1.83; Hf -0.95 0.24 3.08; Hf -2.21 -2.00 -1.67; Hf 2.25 0.76 2.51; N -0.56 -3.26 -1.27; Si -0.14 3.01 1.90"}, "moving_most_across_the_top": "Si, 2.7 Å from the guest", "at_the_end": {"neighbours": {"Hf": {"count": 7, "shortest_Å": 3.06, "mean_Å": 3.26}, "N": {"count": 3, "shortest_Å": 2.04, "mean_Å": 2.07}, "Si": {"count": 2, "shortest_Å": 2.54, "mean_Å": 2.87}}, "charge_e": 1.84, "volume_Å³": 14.1, "moment_μB": 0.0}, "jump_Å": 2.5, "neighbours_left_behind": 7, "other_atoms_that_moved_over_1_Å": ["Si 1.8"], "band": [[0.0, 0.0], [0.1, 0.34], [0.6, 0.98], [0.9, 0.39], [1.0, 0.43], [1.2, 0.29], [1.3, 0.06], [1.4, 0.16], [1.9, 0.12], [2.1, 0.27], [2.5, 0.33]], "band's_warnings": ["neb_end_point"], "other_bands'_tops_eV": ["1.32", "1.32", "2.08 (unfinished)", "2.22 (unfinished)"], "moved_with_spin": false, "rise_in_the_cell's_pressure_from_start_to_top_GPa": 0.65}}, {"cell": 3, "solution_energy_eV": {"r²SCAN": -0.17, "PBEsol": -1.14, "RPBE": 0.14}, "barrier_eV": {"r²SCAN": 1.42, "RPBE": 1.22}, "top_over_the_element_eV": {"r²SCAN": 1.25, "PBEsol": 0.39, "RPBE": 1.36}, "end_over_start_eV": {"r²SCAN": 0.85, "PBEsol": 1.0, "RPBE": 0.67}, "log10_of_the_hop's_rate_per_s": {"100 °C": {"r²SCAN": -6.3, "PBEsol": -7.8, "RPBE": -3.6, "spread": 4.2}, "400 °C": {"r²SCAN": 2.5, "PBEsol": 1.7, "RPBE": 4.0, "spread": 2.3}}, "host_settled_by_eV": {"r²SCAN": 0.12}, "in_r²SCAN": {"start's_distance_from_the_void_Å": 0.2, "at_the_start": {"neighbours": {"Hf": {"count": 8, "shortest_Å": 2.86, "mean_Å": 3.21}, "N": {"count": 5, "shortest_Å": 2.1, "mean_Å": 2.37}, "Si": {"count": 1, "shortest_Å": 2.75, "mean_Å": 2.75}}, "charge_e": 1.7, "volume_Å³": 13.6, "moment_μB": 0.0, "atoms_near": "N 1.17 -1.36 1.09; N 1.15 -0.60 -1.69; N -2.05 -0.21 0.71; N -0.13 1.54 2.02; Si 2.51 0.58 -0.97; Hf 0.85 2.72 0.21; N -0.51 -2.61 -1.13; Hf -0.83 -1.22 -2.73; Hf 2.49 0.30 1.84; Hf 1.88 -2.40 -0.69; Hf -2.29 -2.14 -0.04; Hf -1.58 -0.01 2.73; Si -0.43 2.55 -2.17; N -0.94 1.13 -3.12; N -2.74 -0.60 -2.04; Hf -3.30 1.09 -0.57"}, "host_atoms_displaced_over_1_Å_at_the_start": {}, "rise_in_the_cell's_pressure_on_insertion_GPa": -1.07, "estimated_change_at_a_relaxed_volume_eV": {"solution_energy": -0.02, "barrier": -0.03}, "at_the_top": {"neighbours": {"Hf": {"count": 9, "shortest_Å": 2.88, "mean_Å": 3.34}, "N": {"count": 4, "shortest_Å": 2.02, "mean_Å": 2.33}, "Si": {"count": 1, "shortest_Å": 2.66, "mean_Å": 2.66}}, "charge_e": 1.6, "volume_Å³": 14.9, "moment_μB": 0.0, "atoms_near": "N 0.14 -2.01 0.09; N -0.59 1.72 1.29; N -2.26 -0.22 -0.02; Si 1.95 0.53 -1.73; N 0.88 -0.70 -2.57; Hf -2.04 0.08 2.03; Hf 0.48 2.79 -0.74; N -0.32 -0.89 2.82; Hf -2.14 -2.14 -0.72; Hf 2.88 0.92 0.81; Hf 1.26 -2.48 -1.48; Hf -0.35 -2.94 1.93"}, "moving_most_across_the_top": "the guest", "at_the_end": {"neighbours": {"Hf": {"count": 8, "shortest_Å": 2.87, "mean_Å": 3.17}, "N": {"count": 4, "shortest_Å": 2.03, "mean_Å": 2.18}, "Si": {"count": 1, "shortest_Å": 2.8, "mean_Å": 2.8}}, "charge_e": 1.85, "volume_Å³": 13.1, "moment_μB": 0.0}, "jump_Å": 2.16, "neighbours_left_behind": 5, "other_atoms_that_moved_over_1_Å": ["Hf 1.4"], "band": [[0.0, 0.0], [0.0, 0.04], [0.1, 0.28], [0.3, 0.74], [0.5, 1.09], [1.0, 1.49], [1.3, 1.43], [1.6, 1.48], [2.1, 1.0], [2.2, 0.98]], "other_bands'_tops_eV": ["1.50", "2.22", "1.97 (unfinished)", "2.22 (unfinished)", "2.27 (unfinished)"], "moved_with_spin": false, "rise_in_the_cell's_pressure_from_start_to_top_GPa": 2.18}}, {"cell": 3, "solution_energy_eV": {"r²SCAN": 0.54, "PBEsol": 0.16, "RPBE": 0.58}, "barrier_eV": {"r²SCAN": 0.84, "PBEsol": 0.79, "RPBE": 0.73}, "top_over_the_element_eV": {"r²SCAN": 1.38, "PBEsol": 0.95, "RPBE": 1.31}, "end_over_start_eV": {"r²SCAN": 0.17, "PBEsol": 0.15, "RPBE": 0.1}, "log10_of_the_hop's_rate_per_s": {"100 °C": {"r²SCAN": 1.5, "PBEsol": 2.2, "RPBE": 3.0, "spread": 1.5}, "400 °C": {"r²SCAN": 6.9, "PBEsol": 7.2, "RPBE": 7.7, "spread": 0.8}}, "in_r²SCAN": {"start's_distance_from_the_void_Å": 0.4, "at_the_start": {"neighbours": {"Hf": {"count": 9, "shortest_Å": 2.82, "mean_Å": 3.3}, "N": {"count": 5, "shortest_Å": 2.08, "mean_Å": 2.38}, "Si": {"count": 2, "shortest_Å": 2.65, "mean_Å": 2.86}}, "charge_e": 1.61, "volume_Å³": 13.7, "moment_μB": 0.0, "atoms_near": "N 1.91 -0.82 0.14; N -1.47 0.39 -1.74; N -0.77 -2.19 0.00; N -1.22 2.11 0.28; Si -1.67 1.13 1.72; N -2.53 -0.20 0.93; Hf 0.01 2.26 -1.68; Hf 1.01 0.13 2.86; Si 2.31 2.01 0.02; Hf -1.49 -1.76 2.05; Hf -2.62 -1.41 -1.01; Hf 1.14 -2.85 0.71; N 1.02 0.93 -2.99; Hf 2.74 0.27 -1.96; N 0.62 -2.00 2.72; Hf 0.39 3.00 1.76"}, "host_atoms_displaced_over_1_Å_at_the_start": {}, "rise_in_the_cell's_pressure_on_insertion_GPa": 1.62, "estimated_change_at_a_relaxed_volume_eV": {"solution_energy": -0.07, "barrier": -0.03}, "at_the_top": {"neighbours": {"Hf": {"count": 7, "shortest_Å": 2.8, "mean_Å": 3.23}, "N": {"count": 2, "shortest_Å": 2.1, "mean_Å": 2.19}, "Si": {"count": 3, "shortest_Å": 2.55, "mean_Å": 2.83}}, "charge_e": 1.29, "volume_Å³": 16.8, "moment_μB": 0.2, "cell's_moment_μB": 0.3}, "moving_most_across_the_top": "the guest", "at_the_end": {"neighbours": {"Hf": {"count": 8, "shortest_Å": 2.82, "mean_Å": 3.46}, "N": {"count": 4, "shortest_Å": 2.13, "mean_Å": 2.26}, "Si": {"count": 3, "shortest_Å": 2.57, "mean_Å": 2.71}}, "charge_e": 1.77, "volume_Å³": 13.7, "moment_μB": 0.0}, "jump_Å": 2.49, "neighbours_left_behind": 9, "other_atoms_that_moved_over_1_Å": ["Hf 1.0", "Hf 1.0"], "band": [[0.0, 0.0], [0.1, 0.14], [0.3, 0.43], [0.8, 0.78], [1.1, 0.75], [1.4, 0.88], [1.9, 0.47], [2.2, 0.23], [2.4, 0.32], [2.5, 0.17]], "band's_warnings": ["neb_end_point"], "other_bands'_tops_eV": ["0.88", "0.88", "3.49", "2.42 (unfinished)"], "moved_with_spin": false, "rise_in_the_cell's_pressure_from_start_to_top_GPa": 0.28}}], "run_times": ["a search for paths on the learned potential PET-MAD-S 1.6 (113 atoms): 3,747 s on 16 vCPUs (AMD EPYC).", "r²SCAN relaxations and elastic bands in our DFT code, for a guest in a void, 20 runs (113 atoms): 46 to 161 s each on one H100.", "searches for saddles and their ends with a learned potential, and not DFT, 8 runs (113 atoms): 108 to 179 s each on one shared H100.", "searches for lower electronic states, and single points in r²SCAN, PBEsol and RPBE, in our DFT code, 10 runs (112 to 113 atoms): 42 to 208 s each on one H100.", "a search for paths on the learned potential PET-MAD-S 1.6, 4 runs (113 atoms): 1,382 to 3,389 s each on 4 vCPUs (AMD EPYC, Intel Xeon).", "r²SCAN relaxation of an element's crystal in our DFT code (2 atoms): 15 s on 8 vCPUs (AMD EPYC).", "PBEsol relaxation of an element's crystal in our DFT code (2 atoms): 10 s on 8 vCPUs (AMD EPYC).", "RPBE relaxation of an element's crystal in our DFT code (2 atoms): 11 s on 8 vCPUs (AMD EPYC)."]}